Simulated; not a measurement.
{"formula": "ScN", "space_group": "Fm-3m", "property": "core-level shift in X-ray photoemission", "of": {"line": "Sc 2p", "reference": "scandium, in space group 194"}, "method": {"name": "r²SCAN without spin–orbit coupling, with a core electron taken out of one atom in a supercell of 54 atoms, and the valence electrons relaxed (ΔSCF). Our own script subtracts the reference crystal's result", "program": "VASP 6.6.1, with our DFT code and pydefect 0.10.1 for a charged supercell's images", "known_error": "In our tests on 31 lines of mostly covalent crystals with a gap and no oxygen or halogen, it missed the measured shifts by 0.3 eV on average, usually too high, and by about 0.9 in diamond, AlN and ZnS, while in ionic oxides most shifts were about 1 eV too high."}, "notes": ["The hole leaves the supercell charged. The screening part includes a correction of +0.24 eV for its periodic images, with the electrons' permittivity of 10.2 that our DFT code gives in r²SCAN.", "Counted from the valence band's top, as the known error's measurements of such crystals are too, a shift tells as much of that top as of the atom's charge. Counted from the Fermi level, as most spectra are, the line would lie higher by up to that top's real distance from the conduction band. The top is r²SCAN's, whose error differs between kinds of state, so a small shift between two crystals with unlike tops may be the functional's.", "A positive shift is a higher binding energy than the reference's. The initial-state part is from the level's depth in the ground state, and the screening part is positive where the hole is screened less well than in the reference. Satellites, vibrations and surfaces are left out.", "The level's depth is from the crystal's own cell, and the screening part from two runs of the supercell with the same settings, with the hole and without. There the hole's atom is a species of its own, and the others may have softer PAW files.", "The reference was calculated at its measured structure."], "caution": "The crystal's structure or ground state is in some doubt; see the notes after the results.", "values": {"binding_energy_from_the_valence_band_top_eV": 398.54, "binding_energy_shift_eV": 0.24, "initial_state_part_eV": -1.49, "screening_part_eV": 1.73, "counted_from": "the valence band's top", "reference_counted_from": "the Fermi level"}, "structure": {"cell": {"a": 4.498}, "sites": [["Sc", "4a", 0, 0, 0], ["N", "4b", 0.5, 0.5, 0.5]], "relaxed_in": "r²SCAN", "starting_structure": "a measured one from the Crystallography Open Database"}, "measured": ["The measured binding energy of the core level of its Sc atoms is 399.1 eV, for the 2p3/2 line, counted from the valence band's top, by x-ray photoemission, on a film (King et al., Applied Physics Letters, 2014)."], "ground_state": {"method": "r²SCAN", "program": "our DFT code", "energy_above_hull_meV_per_atom": 0, "magnetic_order": "none"}, "notes_on_the_results": {"notes": ["The remaining notes are on the crystal's structure and ground state.", "In r²SCAN, a gap as narrow as this crystal's is often half the real one, or less."]}, "run_times": {"this_property": ["Our DFT code, r²SCAN DFPT permittivity and Born charges with their ground state (2 atoms, 11×11×11 k-mesh, 14×14×14 k-mesh for the density and further k-points of its own for the field's response): 11 s on 4 vCPUs (AMD EPYC).", "pydefect, image-charge correction: 2 s on 4 vCPUs (AMD EPYC).", "Its runs, timed or not, include those on its reference."]}}